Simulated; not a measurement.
{"film": "amorphous In–Ga–Zn oxide (In:Ga:Zn = 2:1:3)", "defect": "two H in an oxygen vacancy", "series": "Pairs of H in oxygen vacancies in amorphous In–Ga–Zn oxide (In:Ga:Zn = 2:1:3), from site to site", "method": "Plane-wave PAW DFT in our DFT code, at the one k-point (¼, ¼, ¼) and at the film's own fixed lattice. r²SCAN found the structures, with the middle of a smooth cutoff at 330 eV in the searches and then at 540 eV. HSE06, DD-PBE0 and HISS are single points at those structures, at 510 eV. DD-PBE0 has 1/ε∞ = 0.26 of exact exchange, by the film's calculated ε∞, and HISS is a double range-separated hybrid. An even number of electrons was relaxed without spin, and then tested for a lower magnetic state in r²SCAN, but in the hybrids only at saddles with a narrow gap. \"HSE06, relaxed\" is no single point, but has each structure converged again in HSE06. At each charge DFT relaxed starting structures about the site, and for a full shell that stayed there a learned potential proposed more. The lowest form at the site was taken, which needn't be the lowest in the cell. Where hops were searched, it then settled, step by step, into any lower minimum that it reaches with its electrons kept, either over less than 0.2 eV or, if that minimum is no hop away, by a way no higher than its lowest hop. Values are for the settled form unless they say otherwise. At charge 0 only forms with both H on metals were searched, and others may lie lower. At +2, which was searched less widely, the pair is H₂, or one H on metal with a hydroxyl near it. A formation energy has the Fermi level at the conduction edge, counts O from ½O₂ and H from ½H₂ at rest, and has Kumagai and Oba's correction for a charge's images. A level (q/q′) is the Fermi level at which those charges tie. Levels are counted from the same method's conduction edge in the perfect cell, with its atoms at rest, so a negative one is in the gap and a positive one in the band. That edge is at Γ, from a 2×2×2 mesh. Electrons that spread over more than a quarter of the atoms are the band's, and give no value. Atoms' shares and charges, lengths and harmonic wavenumbers are r²SCAN's. A free energy adds the ideal gas and three modes for each atom that comes or goes, and no other change in the film's vibrations or edges. To see whether the glass itself had relaxed, each full shell's form was undone, with any missing O put back in the best of up to 25 holes. A form one hop away wasn't, and may include such a gain. It's the end of one of the lowest few hops, and others may end lower. In, Ga and Zn count as bonded to O within 2.65, 2.35 and 2.5 Å, and to H within 2.45, 2.2 and 2.25. A bond to O is broken or made if it passes that by 0.15 Å on both sides. Coordinates are in Å from the O, the vacant site, the H or the middle of two H.", "film's_making": "The film is modelled by 7 cubic, periodic and stoichiometric cells of 162 atoms, with no surface and no hydrogen of their own. A learned potential cooled each from a melt, at 10 K/ps from 1,900 to 700 K, at no pressure. 3 more of this film's cells were dropped for beginning to crystallise. r²SCAN relaxed the cells to zero pressure, though a cube keeps a shear stress of about 1 GPa, and aged them: it put a vacancy (neutral, and +2) or a proton at each O, or a hydride beside each metal atom, relaxed, undid that and relaxed again, and kept any form that was over 0.04 eV lower with no O–O or metal–metal bond. A wider search can still find lower ones. A sputtered or ALD film isn't made so, and its structure may differ.", "known_errors": "At 34 sites r²SCAN's search was repeated with twice the effort and another seed. Of their 60 forms, 49 kept their energy within 0.05 eV. Seven came out lower, by up to 0.4 eV (about 30% of r²SCAN's gap), and four higher, by up to 0.75. Forms in five compositions were relaxed again in cells eight times as large, in r²SCAN at the lower cutoff and with no new search. Some bare vacancies then gave their electrons to the band, and fell by 0.4 to 1.5 eV (30% of r²SCAN's gap or more), so the small cell can hold forms that a film wouldn't. They were all three neutral ones whose filled level lay within 0.3 eV of the conduction edge, three of 13 from there to 0.7, and seven of nine at +1 within 0.6, but none of 13 deeper forms. With electrons kept at the defect, 39 levels moved by 0.05 eV (root mean square; 4% of that gap), and 81 formation energies by 0.06, but 20 others, in which more than five atoms move over 0.5 Å, by 0.18 (15%). At the same structures, 16 r²SCAN levels differed in VASP by 0.04 eV, and 40 formation energies by 0.07 (root mean squares; 3 and 5% of the gap). From each method's conduction edge, 29 levels lay on average 0.57 eV higher in r²SCAN than in the RPA with G₀W₀'s edge, and 0.40 higher in HSE06 (19 and 14% of G₀W₀'s gap). DD-PBE0's and HISS's differed from the RPA's by 2 and 5% of it (root mean squares), though their gaps are 17% wider.", "lab_check": "We found no measured thermodynamic level or formation energy of this defect in an amorphous film, so those and their trends with composition are unchecked. HSE06's gap of amorphous InGaZnO₄ is 21% under measured ones, and DD-PBE0's and HISS's are 8 to 9% over.", "cell": {"atoms": "In24 Ga12 Zn36 O90", "side_Å": 12.69, "film's_density_g/cm³": 6.06}, "site": "cell 3, site 135 (In4), an O that was chosen at random, apart from its cell's others, but its defect then led to a lower form of the cell, in which it needn't be a typical one", "that_O_in_the_perfect_film": {"its_metals_(and_how_many_O_each_has)": "In at 2.19 Å (6 O), In at 2.22 Å (6 O), In at 2.23 Å (5 O), In at 2.25 Å (6 O)", "Bader_charge_e": -1.3, "electron's_potential_energy_over_the_mean_at_O_eV": 0.17, "atoms_within_3.5_Å_xyz": "O 0.00 0.00 0.00; In 1.73 0.97 0.93; In 0.10 -0.18 -2.21; In -1.31 1.80 0.12; In -1.34 -1.29 1.26; O -2.71 0.01 0.06; O 2.51 -0.99 0.86; O -0.96 1.87 -1.90; O 0.19 2.49 1.43; Zn 1.93 -2.18 -0.51; O 0.52 -2.27 -1.89; O 1.96 2.46 -0.68; O -1.72 0.09 2.84; O 2.47 -0.40 -2.26; O 1.27 0.61 3.10; Zn -0.44 1.57 3.02; O 0.08 -2.39 2.46"}, "cell's_gap_eV": {"r²SCAN": 1.28, "HSE06": 2.39, "DD-PBE0": 3.18, "HISS": 3.3, "HSE06, relaxed": 2.46}, "calculated_static_permittivity_in_the_correction": 14.4, "charges": [{"charge": "+2", "starting_structures": "31, of which 1 went to another place or bonding", "hydrogen_is": "one H on metal and a hydroxyl", "hydrogen": [{"nearest_O_Å": 2.652, "its_metals": "In at 1.89 Å (4 O), In at 2.09 Å (5 O)", "other_H_Å": 2.398, "Bader_charge_e": -0.46}, {"nearest_O_Å": 0.971, "next_O_Å": 2.17, "between_those_O_Å": 3.13, "nearest_O's_metals": "Zn at 1.94 Å (4 O), Zn at 2.08 Å (4 O)", "other_H_Å": 2.398, "Bader_charge_e": 0.55}], "from_the_chosen_site_Å": 1.78, "film's_change": {"furthest_move": "Zn by 0.97 Å", "move_over_0.5_Å": "2 Zn and 1 In", "bonds_broken": "2 In–O and 1 Zn–O", "bonds_made": "1 In–O and 4 Zn–O"}, "atoms_within_3.5_Å_xyz": "H -0.96 -0.19 0.69; H 0.96 0.19 -0.69; O 1.29 -0.62 -1.13; In -1.59 -0.51 -1.06; In 0.40 0.67 2.02; O 0.66 2.09 0.31; O 1.16 -1.30 1.83; Zn 0.58 -2.60 0.57; O -0.58 0.67 -2.59; O -0.97 -2.53 -0.70; In -0.55 2.52 -1.38; O -2.38 1.56 -0.78; Zn 3.17 -0.49 -0.68; Zn 1.24 0.03 -3.11; O -1.15 2.10 2.42; Zn 2.64 2.19 0.48", "H's_wavenumbers_cm⁻¹": [3626, 1302, 956, 794, 748, 640], "formation_energy_eV": {"r²SCAN": 2.15, "HSE06": 2.22, "DD-PBE0": 2.91, "HISS": 3.09, "HSE06, relaxed": 2.28}, "of_which_the_images'_correction_in_r²SCAN_eV": 0.4, "to_add_for_a_free_energy_eV": {"for its O, against 0.2 bar of O₂": {"100 °C": -0.38}, "for its H, against 0.05 bar of H₂": {"100 °C": 0.73}, "note": "Those two gases can't be in equilibrium together. In H₂, water sets a far lower potential for O, which wasn't calculated."}}, {"charge": "+1", "starting_structures": "2, of which 2 gave electrons to the conduction band", "no_form": "r²SCAN found none here, and the hybrids weren't tried."}, {"charge": "0", "starting_structures": "39", "hydrogen_is": "two H on metals", "hydrogen": [{"nearest_O_Å": 2.608, "its_metals": "In at 1.83 Å (5 O), In at 2.05 Å (5 O)", "other_H_Å": 2.381, "Bader_charge_e": -0.46}, {"nearest_O_Å": 2.391, "its_metals": "In at 1.74 Å (4 O)", "other_H_Å": 2.381, "Bader_charge_e": -0.4}], "from_the_chosen_site_Å": 0.7, "film's_change": {"furthest_move": "O by 0.99 Å", "move_over_0.5_Å": "2 O, 1 Zn and 1 In", "bonds_broken": "1 In–O and 1 Zn–O", "bonds_made": "3 In–O and 2 Zn–O"}, "atoms_within_3.5_Å_xyz": "H 0.06 0.76 -0.92; H -0.06 -0.76 0.92; In 1.38 1.46 0.50; In -1.80 -0.90 0.93; O 2.21 -0.41 0.26; Zn 1.59 -1.75 -0.91; In -0.25 0.26 -2.65; O -2.75 0.57 -0.31; O 0.14 -1.83 -2.25; O -0.20 2.81 0.97; O 0.83 1.02 2.74; Zn -0.87 2.01 2.59; O -2.25 0.57 2.50; O -1.91 -2.85 -0.04; In -1.77 2.93 -0.38; O 2.19 0.05 -2.71", "H's_wavenumbers_cm⁻¹": [1743, 1488, 796, 764, 574, 536], "formation_energy_eV": {"r²SCAN": 4.08, "HSE06": 3.87, "DD-PBE0": 3.88, "HISS": 4.11, "HSE06, relaxed": 3.84}, "to_add_for_a_free_energy_eV": {"for its O, against 0.2 bar of O₂": {"100 °C": -0.38}, "for its H, against 0.05 bar of H₂": {"100 °C": 0.59}, "note": "Those two gases can't be in equilibrium together. In H₂, water sets a far lower potential for O, which wasn't calculated."}}], "level_(+2/0)_from_the_conduction_edge_eV": {"r²SCAN": 0.96, "HSE06": 0.83, "DD-PBE0": 0.48, "HISS": 0.51, "HSE06, relaxed": 0.78}, "stable_charge_at_the_conduction_edge,_before_any_hop": {"r²SCAN": "+2", "HSE06": "+2", "DD-PBE0": "+2", "HISS": "+2", "HSE06, relaxed": "+2"}, "those_methods_agree_on_it": true, "notes": ["Adding this defect and undoing it lowered the cell by 0.07 eV in r²SCAN, so the search began again from the lower cell, in which the chosen O may have moved, and all values are counted from that.", "At charge +2, the film doesn't go back once the defect is undone, but in r²SCAN stays 0.06 eV over where it began."], "note_on_the_runs": "A run of rough relaxations has up to four, with the time of all and the steps of the longest.", "run_times": ["rough r²SCAN relaxations of a search, in our DFT code, 64 runs (162 to 163 atoms): 70 to 2,462 s each on 4 vCPUs (AMD EPYC, Intel Xeon).", "relaxations with a learned potential, and not DFT, 4 runs (163 atoms): 7 to 9 s each on one shared H100.", "r²SCAN relaxation and single point, in our DFT code, 6 runs (162 to 163 atoms): 152 to 388 s each on 8 vCPUs (AMD EPYC, Intel Xeon).", "single points in HSE06, DD-PBE0, HISS, with the search for lower states, in our DFT code, 3 runs (162 to 163 atoms): 43 to 48 s each on one H100.", "HSE06 relaxation and single point, in our DFT code, 3 runs (162 to 163 atoms): 28 to 36 s each on one H100.", "r²SCAN force constants by finite differences, in our DFT code, 3 runs (162 to 163 atoms): 349 to 979 s each on 8 vCPUs (Intel Xeon).", "the molecule O₂ in each method, in our DFT code (2 atoms): 46 s on one H200.", "the molecule H₂ in each method, in our DFT code (2 atoms): 46 s on one H200.", "single points in r²SCAN, HSE06, DD-PBE0, HISS, with the search for lower states, in our DFT code (162 atoms): 116 s on one H100.", "single points in HSE06, with the search for lower states, in our DFT code (162 atoms): 39 s on one H100."]}